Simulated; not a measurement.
{"material": "amorphous Al₈₂Hf₁₈ oxide", "nominal_atomic_percent": {"Al": 31.66, "Hf": 6.95, "O": 61.39}, "how_its_cells_were_made": "The learned potential PET-MAD-S 1.6 cooled 6 melts of about 101 atoms (starting temperature 3000 to 3300 K) at 66 to 73 K/ps, with its pressure corrected to DFT's, to 45% of their starting temperature, and then to 300 K in a few ps. VASP, in r²SCAN+rVV10 without spin, then relaxed each glass's atoms and volume at 0 K. Springs kept the hot anions from pairing. So fast a quench leaves more disorder than a real glass has, and the composition may really crystallise or unmix.", "cell": "Number 3 of 6. One cell's values scatter about the glass's.", "atoms_in_the_cell": {"Al": 32, "Hf": 7, "O": 62}, "structure": {"method": "A learned potential's quench, last relaxed in r²SCAN+rVV10 by our DFT code.", "cubic_cell_side_angstrom": 10.383, "positions_angstrom": {"Al": [[0.46, 0.63, 9.38], [2.13, 5.84, 0.6], [5.57, 4.26, 8.22], [2.86, 7.52, 4.16], [7.47, 7.52, 6.23], [2.9, 5.83, 8.25], [8.27, 1.99, 4.02], [10.34, 8.03, 4.99], [2.14, 8.8, 0.12], [0.14, 7.04, 8.79], [4.11, 1.65, 6.64], [0.25, 5.18, 6.58], [9.13, 8.53, 0.51], [4.8, 8.79, 5.35], [4.02, 0.95, 1.37], [5.41, 6.08, 4.07], [0.94, 5.33, 3.77], [0.91, 1.99, 4.5], [8.04, 9.32, 8.44], [5.14, 10.38, 9.0], [5.95, 6.82, 8.95], [8.21, 5.53, 4.26], [7.41, 3.2, 10.07], [7.05, 6.08, 1.28], [9.79, 10.33, 6.24], [8.2, 4.68, 7.56], [6.26, 3.43, 5.39], [9.86, 2.37, 7.61], [3.45, 0.55, 4.18], [7.11, 0.22, 1.18], [6.82, 0.59, 6.31], [9.62, 1.99, 1.38]], "Hf": [[2.92, 2.78, 9.22], [7.72, 9.32, 3.72], [3.05, 4.14, 5.48], [4.61, 8.27, 1.67], [2.61, 9.03, 7.37], [0.52, 9.79, 2.58], [9.77, 5.17, 1.2]], "O": [[7.75, 4.5, 0.89], [6.61, 0.19, 8.01], [0.4, 1.45, 6.1], [7.73, 9.53, 10.23], [7.96, 1.78, 0.7], [1.25, 3.72, 4.52], [6.32, 9.68, 5.23], [8.95, 9.46, 2.06], [5.41, 0.33, 0.38], [5.65, 1.8, 5.78], [0.28, 6.28, 5.25], [0.55, 6.1, 10.2], [7.38, 0.85, 3.02], [1.06, 2.2, 8.68], [3.02, 2.08, 0.56], [9.55, 8.41, 9.13], [1.75, 0.67, 3.63], [4.63, 5.9, 8.14], [6.99, 5.38, 8.81], [1.95, 4.91, 7.05], [3.35, 7.8, 5.91], [8.61, 3.22, 8.72], [1.25, 8.11, 3.66], [4.25, 6.83, 2.99], [6.84, 5.92, 3.07], [5.67, 3.17, 9.6], [8.49, 9.07, 6.63], [8.56, 6.93, 1.02], [3.04, 2.12, 5.27], [1.41, 5.38, 2.08], [0.76, 9.0, 6.39], [1.88, 7.28, 8.32], [3.88, 9.09, 3.78], [7.61, 3.6, 4.3], [9.53, 0.56, 8.13], [8.3, 1.16, 5.62], [4.98, 4.52, 4.81], [7.85, 5.77, 6.01], [1.71, 9.82, 9.12], [2.59, 5.77, 4.42], [0.23, 0.68, 0.75], [2.8, 4.79, 9.71], [9.62, 3.78, 6.55], [0.61, 8.52, 0.97], [9.87, 1.92, 3.21], [3.13, 9.73, 1.27], [4.27, 8.87, 8.66], [3.8, 10.28, 6.01], [3.05, 7.32, 0.5], [8.53, 7.55, 4.49], [9.67, 5.92, 7.83], [10.29, 3.4, 0.73], [5.77, 6.96, 0.39], [5.84, 7.31, 5.26], [6.39, 8.99, 2.23], [4.02, 3.43, 7.33], [6.71, 3.76, 6.99], [9.77, 9.73, 4.4], [6.9, 7.88, 7.94], [3.9, 1.12, 8.33], [4.45, 1.25, 2.98], [9.59, 5.19, 3.23]]}}, "density": {"method": "The volume that VASP's r²SCAN+rVV10 gave after the learned potential's quench.", "known_error": "It was 4% from the measured density (root mean square) in 45 oxide glasses and dense films.", "g_per_cm3": 4.61}, "thermal_conductivity": {"method": "Calculated by the harmonic theory of Allen and Feldman, in r²SCAN+rVV10 without spin, by our plane-wave PAW DFT code. That relaxed the cell's atoms again at its volume, to 0.003 eV/Å, and found its force constants by perturbation theory, at 500 eV and Γ. They were interpolated to 4×4×4 wavevectors, with the long-ranged forces of the Born charges. A mode's diffusivity sums its couplings to the others by the heat flux, and we gave that sum's delta function a Gaussian's standard deviation of 1.4 meV, which is four spacings of the lower half of the modes. The modes have Bose–Einstein statistics, and the structure is frozen at every temperature. Anharmonicity, the long free paths of sound waves, any electrons' heat and a film's interfaces are left out.", "known_error": "It usually reads low, and it failed its check on films. For about 55 bulk oxide glasses at room temperature, it gave a median 0.8 of the measured value, and 0.65 to 1.1 for eight in ten. About a quarter of those were measured as diffusivities, which we multiplied by our own heat capacities. For 19 oxide and nitride films the median was 0.8 too, but that range was 0.5 to 1.6, and it predicted the changes between one laboratory's films no better than assuming none. In–Zn and In–Ga–Zn oxides read 0.45 to 0.75, and no oxide of Hf or Zr could be checked. Other temperatures are nearly unchecked, and the cold values can be much lower still, as Si₃N₄'s was at 100 K.", "at_300_k_w_per_m_k": 1.15, "along_x_y_and_z_at_300_k_w_per_m_k": [1.15, 1.17, 1.13], "by_temperature_w_per_m_k": {"100 K": 0.427, "150 K": 0.681, "200 K": 0.883, "250 K": 1.04, "300 K": 1.15, "400 K": 1.3, "500 K": 1.38, "600 K": 1.44}}, "dielectric_response": {"method": "Perturbation theory in r²SCAN+rVV10 by our DFT code, on a shifted 2×2×2 mesh, with the ions' part from the harmonic modes at Γ. One soft mode can dominate that part in a cell.", "known_error": "These weren't themselves checked against measurements. In 356 oxide cells both constants were a median 2% above those of a method in VASP, whose static constant erred by about 25% against measured oxides. That one was 1.6 to 1.8 times too high for five of nine films with much La or Zr, and only 0.4 to 0.6 of the four highest measured constants, those of Nb₂O₅, SrTa₂O₆, LaLuO₃ and a bismuth borate.", "electronic_dielectric_constant": 3.12, "static_dielectric_constant": 10.8, "mean_born_charges_e": {"Al": 2.84, "Hf": 4.58, "O": -1.99}}, "run_times": ["r²SCAN+rVV10 relaxation, perturbation theory with a field and Allen–Feldman sums in our DFT code (101 atoms): 383 s on 16 vCPUs (AMD EPYC)."]}